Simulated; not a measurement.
{"material": "amorphous Hf₀.₆Ti₀.₄O₂ on GaN", "family": "amorphous insulators on GaN and silicon carbide", "design": {"channel": "GaN", "host": "Hf", "guest": "Ti", "share": 0.4, "nitrogen": 0}, "what": "one cell of amorphous Hf₀.₆Ti₀.₄O₂", "formula": "Hf21Ti14O70", "method": "Quenched from the melt with the learned potential PET-MAD, which also gave the vibrations, and relaxed with its cell in r²SCAN (our DFT code). The gap with vibrations is from one snapshot, so its difference from the gap at rest is noisy. A gap is at Γ. It passes over one filled level for every 20 anions, and up to as many empty ones that are spread over fewer than ten atoms. The optical permittivity is from r²SCAN in VASP.", "check_against_measurements": {"summary": "Barriers for holes were compared with 18 photoemission values from three groups, mostly of simple oxides on GaN. A change of insulator within one group's values was 0.63 eV off, against 1.03 eV for predicting no change, but among the metal oxides alone it was hardly better than predicting no change. Barriers for electrons failed the same check (1.6 eV off, no better than no change), and oxynitrides, the interface's own dipole and the other properties are unchecked.", "properties": {"barrier for holes": {"bar": "missed, with an error in a change of 0.63 eV, where 0.5 was allowed and predicting no change gives 1.03", "least_change_taken_as_resolved": "0.65 eV"}}, "failed": {"barrier for electrons": "an error in a change of 1.63 eV, against a bar of 0.50 and 1.60 for predicting no change"}}, "known_limit": "Against 12 measured cases on GaN and SiC, ten of this method's conduction edges were within about 0.8 eV, as often high as low. MgO's was about 3 eV too low, and that of an oxide of Al and Ti 1.5 eV too high. So a change in the barrier for electrons between insulators was no better than predicting none.", "caveats": ["By our own rule, a cell is partly crystallised if its cations' strongest Bragg peak is over half a perfect crystal's. Glassy ones have 0.15 to 0.4 of it, and some lie between.", "The hybrid's gaps of these glasses can miss those of real films by about 2 eV either way. Silica's is 9.9 eV against a measured 8.9 (Afanas'ev and Stesmans, 2000), and MgO's barriers on GaN are 2.3 eV for holes and 0.1 for electrons, against a measured 1.2 and 2.8 (Supardan and colleagues, 2019)."], "quench_ps": 14.1, "partly_crystallised": false, "density_g_cm3": 6.626, "optical_permittivity_zz": 4.21, "gap_ev": {"r2scan": 3.809, "hse06": 5.07, "dielectric_dependent_pbe0": 5.717, "dielectric_dependent_pbe0_with_vibrations": 5.553}, "cations": {"Hf": {"anions_around": 6.333, "median_bond_angstrom": 2.107}, "Ti": {"anions_around": 5.357, "median_bond_angstrom": 1.931}}, "largest_force_left_ev_angstrom": 0.041, "structure_from_learned_potential": {"lattice_angstrom": [[11.14, 0.0, 0.0], [0.0, 11.14, 0.0], [0.0, 0.0, 11.14]], "sites_fractional": [["O", 0.2468, 0.1581, 0.8523], ["O", 0.9149, 0.673, 0.9579], ["O", 0.2538, 0.7737, 0.6603], ["O", 0.4311, 0.0034, 0.6842], ["O", 0.8109, 0.458, 0.9343], ["O", 0.0794, 0.2462, 0.6316], ["O", 0.1188, 0.0214, 0.6925], ["Ti", 0.6671, 0.3719, 0.4949], ["Ti", 0.6235, 0.6723, 0.7451], ["O", 0.0746, 0.8282, 0.8745], ["Hf", 0.2522, 0.4719, 0.911], ["O", 0.6453, 0.3048, 0.6643], ["O", 0.4211, 0.8166, 0.2365], ["Ti", 0.9655, 0.3835, 0.9418], ["Ti", 0.2287, 0.7637, 0.8267], ["O", 0.6221, 0.7439, 0.295], ["Hf", 0.9103, 0.098, 0.062], ["O", 0.4723, 0.6896, 0.7124], ["O", 0.3676, 0.8751, 0.4426], ["O", 0.0189, 0.5303, 0.526], ["Hf", 0.9551, 0.6956, 0.7833], ["Hf", 0.3865, 0.4897, 0.4112], ["Hf", 0.6057, 0.0928, 0.0688], ["O", 0.2823, 0.5972, 0.2788], ["O", 0.1775, 0.2044, 0.4335], ["O", 0.5387, 0.2533, 0.1039], ["Hf", 0.7031, 0.9019, 0.9121], ["O", 0.0668, 0.4108, 0.2987], ["O", 0.6865, 0.9615, 0.3278], ["O", 0.6327, 0.8589, 0.7454], ["Hf", 0.4241, 0.8363, 0.6133], ["O", 0.3233, 0.8849, 0.8681], ["O", 0.2079, 0.8645, 0.2277], ["O", 0.8524, 0.8594, 0.7928], ["Ti", 0.2889, 0.7552, 0.3392], ["O", 0.1171, 0.3556, 0.8493], ["Hf", 0.4693, 0.4101, 0.1245], ["O", 0.2314, 0.4484, 0.5022], ["O", 0.7856, 0.6618, 0.1559], ["Hf", 0.1833, 0.6154, 0.5728], ["O", 0.3373, 0.4539, 0.7428], ["O", 0.5793, 0.8555, 0.5118], ["O", 0.621, 0.5015, 0.7778], ["Ti", 0.1092, 0.2034, 0.7882], ["Hf", 0.8011, 0.1152, 0.3557], ["Hf", 0.1443, 0.5156, 0.1827], ["Hf", 0.5442, 0.1461, 0.6361], ["O", 0.457, 0.0385, 0.2891], ["O", 0.81, 0.4175, 0.5737], ["O", 0.443, 0.1841, 0.5021], ["Ti", 0.0966, 0.0086, 0.2437], ["O", 0.5098, 0.5214, 0.2744], ["Hf", 0.763, 0.8396, 0.2102], ["Ti", 0.7537, 0.5942, 0.0045], ["O", 0.6821, 0.0524, 0.5839], ["O", 0.5681, 0.0311, 0.8947], ["O", 0.6318, 0.5136, 0.0967], ["O", 0.4093, 0.0359, 0.0491], ["O", 0.1418, 0.729, 0.4344], ["O", 0.9501, 0.8666, 0.243], ["O", 0.4425, 0.4243, 0.9376], ["O", 0.0759, 0.4881, 0.0126], ["Ti", 0.5337, 0.8858, 0.3579], ["Hf", 0.7596, 0.8965, 0.6128], ["O", 0.8949, 0.3119, 0.794], ["O", 0.9641, 0.1077, 0.2467], ["O", 0.6818, 0.2434, 0.4015], ["O", 0.3551, 0.6527, 0.4879], ["O", 0.8469, 0.7138, 0.3856], ["O", 0.9432, 0.7641, 0.5977], ["Hf", 0.0284, 0.0887, 0.5384], ["Ti", 0.6606, 0.5878, 0.2606], ["O", 0.0994, 0.9736, 0.4135], ["O", 0.4651, 0.2254, 0.7852], ["O", 0.0668, 0.6714, 0.1686], ["O", 0.8982, 0.0315, 0.6649], ["O", 0.0627, 0.9819, 0.0778], ["O", 0.6745, 0.7071, 0.9127], ["Ti", 0.3521, 0.9632, 0.1821], ["O", 0.5199, 0.4396, 0.5159], ["O", 0.9305, 0.2172, 0.4522], ["Hf", 0.8441, 0.596, 0.5257], ["O", 0.2675, 0.6471, 0.9318], ["Ti", 0.4808, 0.3937, 0.78], ["O", 0.8533, 0.5636, 0.7281], ["O", 0.8494, 0.8843, 0.0444], ["O", 0.8772, 0.9705, 0.4594], ["O", 0.1157, 0.6202, 0.7484], ["O", 0.7268, 0.509, 0.3919], ["Hf", 0.3887, 0.0511, 0.8613], ["Hf", 0.9854, 0.821, 0.419], ["Ti", 0.9937, 0.9748, 0.7842], ["Hf", 0.3379, 0.1816, 0.3615], ["O", 0.6341, 0.9065, 0.0911], ["Hf", 0.0107, 0.7992, 0.0647], ["O", 0.3748, 0.339, 0.2924], ["O", 0.7126, 0.6973, 0.6061], ["O", 0.2877, 0.4377, 0.09], ["O", 0.0001, 0.103, 0.8827], ["O", 0.2409, 0.0909, 0.225], ["Hf", 0.0692, 0.354, 0.4661], ["O", 0.7628, 0.0776, 0.9574], ["Ti", 0.7785, 0.4062, 0.7432], ["O", 0.7562, 0.1212, 0.1763], ["O", 0.9506, 0.2713, 0.0497]]}, "structure_after_r2scan": {"lattice_angstrom": [[11.19, -0.084, -0.059], [-0.084, 11.093, 0.089], [-0.059, 0.089, 11.182]], "sites_fractional": [["O", 0.2522, 0.1607, 0.8515], ["O", 0.9112, 0.6743, 0.9583], ["O", 0.2535, 0.7741, 0.6596], ["O", 0.4299, 0.9977, 0.6865], ["O", 0.8112, 0.4568, 0.9398], ["O", 0.0786, 0.2485, 0.6318], ["O", 0.1199, 0.0225, 0.6929], ["Ti", 0.6636, 0.3712, 0.4928], ["Ti", 0.6221, 0.6729, 0.745], ["O", 0.0737, 0.8256, 0.8745], ["Hf", 0.2558, 0.4637, 0.9121], ["O", 0.6432, 0.3033, 0.6613], ["O", 0.4201, 0.8183, 0.2383], ["Ti", 0.9649, 0.3844, 0.9399], ["Ti", 0.2264, 0.7596, 0.8246], ["O", 0.6217, 0.745, 0.295], ["Hf", 0.9091, 0.0972, 0.0606], ["O", 0.4725, 0.6873, 0.7073], ["O", 0.3652, 0.8812, 0.4399], ["O", 0.0151, 0.5314, 0.5224], ["Hf", 0.9524, 0.6959, 0.7828], ["Hf", 0.3842, 0.4943, 0.411], ["Hf", 0.6065, 0.0908, 0.0686], ["O", 0.2799, 0.5995, 0.28], ["O", 0.1795, 0.2072, 0.4368], ["O", 0.5371, 0.2488, 0.1111], ["Hf", 0.7023, 0.9003, 0.9146], ["O", 0.0692, 0.4118, 0.2961], ["O", 0.6884, 0.9628, 0.3278], ["O", 0.6356, 0.8558, 0.7461], ["Hf", 0.4218, 0.8343, 0.6071], ["O", 0.3161, 0.8827, 0.8721], ["O", 0.2082, 0.8683, 0.2284], ["O", 0.8529, 0.8603, 0.7946], ["Ti", 0.2877, 0.7578, 0.3387], ["O", 0.1157, 0.3539, 0.8487], ["Hf", 0.4701, 0.406, 0.1283], ["O", 0.23, 0.4534, 0.5037], ["O", 0.7834, 0.664, 0.1569], ["Hf", 0.1791, 0.6173, 0.5711], ["O", 0.3386, 0.443, 0.7458], ["O", 0.578, 0.8553, 0.5108], ["O", 0.6206, 0.499, 0.7787], ["Ti", 0.1137, 0.2027, 0.7876], ["Hf", 0.803, 0.1189, 0.3527], ["Hf", 0.1473, 0.5155, 0.1784], ["Hf", 0.5443, 0.142, 0.6395], ["O", 0.4601, 0.0411, 0.2885], ["O", 0.805, 0.4191, 0.573], ["O", 0.4452, 0.1826, 0.5045], ["Ti", 0.0965, 0.0095, 0.2423], ["O", 0.5051, 0.5255, 0.2725], ["Hf", 0.7665, 0.8395, 0.2144], ["Ti", 0.7533, 0.5923, 0.0069], ["O", 0.6822, 0.0521, 0.5894], ["O", 0.5661, 0.0225, 0.8967], ["O", 0.6325, 0.5096, 0.1006], ["O", 0.409, 0.0351, 0.0492], ["O", 0.1394, 0.7311, 0.4327], ["O", 0.9566, 0.8628, 0.2433], ["O", 0.4439, 0.4165, 0.9415], ["O", 0.0801, 0.487, 0.0083], ["Ti", 0.5361, 0.8876, 0.3561], ["Hf", 0.7608, 0.8978, 0.6145], ["O", 0.8903, 0.3137, 0.7949], ["O", 0.9647, 0.1061, 0.245], ["O", 0.6847, 0.2448, 0.3986], ["O", 0.3542, 0.6581, 0.487], ["O", 0.8426, 0.7213, 0.3873], ["O", 0.9433, 0.7654, 0.5987], ["Hf", 0.0313, 0.0917, 0.5372], ["Ti", 0.657, 0.5886, 0.2594], ["O", 0.1002, 0.977, 0.4141], ["O", 0.4715, 0.2187, 0.7902], ["O", 0.0726, 0.6716, 0.1598], ["O", 0.9012, 0.0309, 0.6625], ["O", 0.0634, 0.9848, 0.0766], ["O", 0.6715, 0.7037, 0.915], ["Ti", 0.3516, 0.9672, 0.1843], ["O", 0.5193, 0.4421, 0.5111], ["O", 0.9334, 0.2201, 0.4489], ["Hf", 0.8415, 0.5977, 0.5249], ["O", 0.2754, 0.6391, 0.9212], ["Ti", 0.4818, 0.3884, 0.7855], ["O", 0.8535, 0.5614, 0.7277], ["O", 0.8493, 0.8877, 0.0478], ["O", 0.878, 0.9746, 0.458], ["O", 0.1103, 0.6221, 0.7448], ["O", 0.7253, 0.5113, 0.3908], ["Hf", 0.3883, 0.0468, 0.8619], ["Hf", 0.9855, 0.8254, 0.4221], ["Ti", 0.995, 0.9747, 0.7841], ["Hf", 0.3374, 0.1808, 0.3651], ["O", 0.6359, 0.9061, 0.0941], ["Hf", 0.0092, 0.8006, 0.0621], ["O", 0.3741, 0.3397, 0.2978], ["O", 0.7141, 0.6973, 0.6082], ["O", 0.2901, 0.4372, 0.0922], ["O", 0.0009, 0.1033, 0.8802], ["O", 0.2424, 0.094, 0.2266], ["Hf", 0.07, 0.3575, 0.4639], ["O", 0.7609, 0.0785, 0.9564], ["Ti", 0.7745, 0.4053, 0.7413], ["O", 0.758, 0.1228, 0.174], ["O", 0.9525, 0.2706, 0.0485]]}, "run_times": ["r²SCAN and HSE06 on the channel's crystal in our DFT code (4 atoms): 11 s on 16 vCPUs (Intel Xeon).", "melt, quench and vibrations of the glass with PET-MAD, 6 runs (105 atoms): 1,919 to 3,175 s each on 4 vCPUs (AMD EPYC).", "r²SCAN relaxation of the glass in our DFT code, 6 runs (105 atoms): 136 to 359 s each on 16 vCPUs (AMD EPYC).", "levels of the glass in our DFT code, once with HSE06 and twice with dielectric-dependent PBE0, 6 runs (105 atoms): 445 to 846 s each on 16 vCPUs (AMD EPYC, Intel Xeon).", "melt and quench of the insulator on the channel with PET-MAD, 10 runs (282 atoms): 1,068 to 2,437 s each on 16 vCPUs (AMD EPYC, Intel Xeon).", "r²SCAN relaxation of the stack in our DFT code, 10 runs (372 atoms): 495 to 902 s each on 16 vCPUs (AMD EPYC, Intel Xeon)."]}